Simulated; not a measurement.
{"material": "amorphous Ge₁₃Te₈₇", "nominal_atomic_percent": {"Ge": 13.0, "Te": 87.0}, "how_its_cells_were_made": "A learned potential (a NEP) cooled 6 melts of about 100 atoms (starting temperature 1200 K) at 0.7 K/ps, under 0.3 GPa, and another, PET-MAD, annealed them. VASP, in r²SCAN+rVV10 without spin, then relaxed each glass's atoms and volume at 0 K. The melts were cooled under a load, which was chosen to bring six trial glasses near their measured densities. So fast a quench leaves more disorder than a real glass has, and the composition may really crystallise or unmix.", "cells": 6, "density": {"method": "The volume that VASP's r²SCAN+rVV10 gave after the learned potential's quench.", "known_error": "It was about 4% under the measured density in 32 chalcogenide glasses and films.", "g_per_cm3": 5.57}, "thermal_conductivity": {"method": "Calculated by the harmonic theory of Allen and Feldman, in r²SCAN+rVV10 without spin, by our plane-wave PAW DFT code. That relaxed each cell's atoms again at its volume, to 0.003 eV/Å, and found its force constants by perturbation theory, at 300 eV and Γ. They were interpolated to 4×4×4 wavevectors, with the long-ranged forces of the Born charges. Those forces are left out in cells 2, 3, 4, 5 and 6, where the filled and empty levels at that k-point, which may be a defect's, lie within 0.5 eV, and the levels there are smeared by 0.05 eV. A mode's diffusivity sums its couplings to the others by the heat flux, and we gave that sum's delta function a Gaussian's standard deviation of 0.25 to 0.26 meV, which is four spacings of the lower half of the modes. The modes have Bose–Einstein statistics, and the structure is frozen at every temperature. Anharmonicity, the long free paths of sound waves, any electrons' heat and a film's interfaces are left out.", "known_error": "It usually reads low, and it failed its check on changes. For about 35 chalcogenide glasses and films at room temperature, it gave a median of about 0.75 of the measured value, and 0.6 to 1.15 for eight in ten. Most bulk selenides read about 0.7, as did Ge₂Sb₂Te₅, the best-measured film, while one laboratory's films and two Te-rich glasses mostly read high. It followed the changes among bulk Ge–Ga–Se glasses, but among like tellurides it did worse than assuming none. Other temperatures are unchecked, and many such glasses soften or crystallise below 600 K.", "numerical_tests": "In tests on about ten chalcogenide cells, another k-point moved the value at 300 K by up to 4%, and the recommended 500 eV by about 1% at most. Leaving out the Born charges' forces lowered it by 2 to 6%. VASP's force constants, with our own sum, gave 7% more in one cell. Twice the atoms moved GeSe₂'s by −1 ± 3%.", "cautions": ["Some of these results are doubtful; see the notes after them."], "at_300_k_w_per_m_k": 0.129, "its_standard_error_over_the_cells": 0.004, "by_cell_at_300_k_w_per_m_k": {"1": 0.129, "2": 0.126, "3": 0.131, "4": 0.12, "5": 0.123, "6": 0.147}, "thermal_diffusivity_at_300_k_mm2_per_s": 0.115, "by_temperature_w_per_m_k": {"100 K": 0.123, "150 K": 0.127, "200 K": 0.128, "250 K": 0.129, "300 K": 0.129, "400 K": 0.13, "500 K": 0.13, "600 K": 0.13}, "notes_on_the_results": {"cautions": ["In cells 2 and 3, some interpolated modes away from Γ are imaginary, and are left out."]}}, "minimum_thermal_conductivity": {"method": "Cahill and Pohl's formula, for comparison, with the speeds of sound from Voigt's averages of VASP's r²SCAN+rVV10 elastic constants. For those a learned potential proposed how the ions follow a strain.", "known_error": "It reads high. For about 35 chalcogenides, the value at 300 K was a median 1.3 times the measured one, and 1.1 to 2.1 for eight in ten. Such cells' Young's moduli average about 14% under the measured ones, so the speeds are probably a little low.", "longitudinal_and_transverse_speeds_km_per_s": [2.16, 1.17], "at_300_k_w_per_m_k": 0.23, "at_high_temperature_w_per_m_k": 0.23}, "thermodynamics": {"method": "Our harmonic sums over the same r²SCAN+rVV10 modes of our DFT code, at constant volume.", "known_error": "They weren't checked against measurements. They leave out anharmonicity, expansion, the glass transition and the configurational entropy.", "heat_capacity_j_per_g_k": {"100 K": 0.172, "150 K": 0.189, "200 K": 0.196, "250 K": 0.2, "300 K": 0.202, "400 K": 0.204, "500 K": 0.205, "600 K": 0.206}, "vibrational_entropy_at_300_k_j_per_k_and_mole_of_atoms": 50.3, "zero_point_energy_mev_per_atom": 17.8}, "vibrations": {"method": "Our sums over the same harmonic r²SCAN+rVV10 modes and Allen–Feldman diffusivities of our DFT code, with the cells pooled. A participation ratio is 1 where all atoms share a mode's energy equally.", "known_error": "They weren't checked against measurements. In four cells of various glasses, VASP's wavenumbers agreed within about 5 cm⁻¹ (root mean square). So small a cell describes the lowest band poorly, and overstates a localised mode's participation ratio.", "columns": ["per cent of the modes", "their mean diffusivity in mm²/s", "per cent of the conductivity at 300 K", "their mean participation ratio at Γ", "per cent of the infrared intensity at Γ, by the Born charges of cell 1"], "by_wavenumber_per_cm": {"0 to 20": [4.2, 0.428, 16.0, 0.43, 1.6], "20 to 40": [14.0, 0.242, 30.2, 0.49, 6.5], "40 to 60": [17.0, 0.166, 25.0, 0.47, 10.9], "60 to 80": [16.7, 0.113, 16.7, 0.43, 14.3], "80 to 100": [9.8, 0.066, 5.7, 0.28, 18.3], "100 to 120": [5.0, 0.035, 1.5, 0.13, 13.9], "120 to 140": [8.1, 0.032, 2.3, 0.16, 12.1], "140 to 160": [8.4, 0.023, 1.6, 0.14, 4.4], "160 to 180": [6.3, 0.013, 0.7, 0.09, 4.9], "180 to 200": [2.6, 0.004, 0.1, 0.04, 1.9], "200 to 220": [4.2, 0.005, 0.2, 0.04, 8.6], "220 to 240": [3.1, 0.003, 0.1, 0.04, 2.4], "240 to 260": [0.6, 0.001, 0.0, 0.03, 0.3]}}, "run_times": ["r²SCAN+rVV10 relaxation, perturbation theory with a field and Allen–Feldman sums in our DFT code (100 atoms): 3,722 s on 16 vCPUs (AMD EPYC).", "r²SCAN+rVV10 relaxation, perturbation theory and Allen–Feldman sums in our DFT code, 5 runs (100 atoms): 3,157 to 4,356 s each on 16 vCPUs (AMD EPYC, Intel Xeon)."]}